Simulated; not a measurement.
{"formula": "SrPd3Sb", "space_group": "Imma", "property": "orbital make-up of the electronic states", "method": {"name": "r²SCAN, with Löwdin's projections of the states", "program": "our DFT code", "known_error": "In our tests on 61 crystals, our DFT code and VASP agreed within 0.05 eV on a centre and 1 point on a share nine times in ten, but another choice of orbitals often changes a share by 10 to 60% of itself, and typically moves a centre by 0.1 eV, or by 0.3 for an early metal's d and 0.7 for a metal's p."}, "notes": ["Our DFT code projects the states on free atoms' orbitals, made orthogonal by Löwdin's method, and our own script averages over energy, so counts and shares are approximate.", "A shell's centre is the mean energy of the middle 80% of its filled states, over all its element's atoms, and its marks are the means around their 10% and 90% points. Its count includes its share of the bonds, so a formally empty shell has one too.", "Energies are from the Fermi level, and states are counted down to −12 eV, or −17 for Sb 5s and Sb 5p. A shell may have gaps between its marks, so its centre is a mean and needn't be a level. Weight in a distant band can pull a mark far out, and the centre too.", "Densities of states are of both spins, and are converged to about 5%, except beside narrow peaks and in dips. Those at the Fermi level are averaged over about 0.1 eV, so beside a steep edge they take in its tail.", "The rest of the states lies in shells that aren't named, such as most elements' outer s, or in no orbital, as between the atoms. Most metals' empty p shells aren't projected on, so their neighbours' counts and shares take in part of that weight.", "The empty d shell of Sr is projected on for the shares, and not for the counts.", "The d shell of Sr is wide enough to take in part of the neighbours' states, so its weight at the Fermi level can be too high.", "These states are calculated without spin–orbit coupling, which would split Sb 5p."], "caution": "The crystal's structure or ground state is in some doubt; see the notes after the results.", "structure": {"cell": {"a": 5.601, "b": 9.198, "c": 8.811}, "sites": [["Sr", "4e", 0, 0.25, 0.468], ["Pd", "4e", 0, 0.25, 0.8495], ["Pd", "8g", 0.25, 0.5082, 0.25], ["Sb", "4a", 0, 0, 0]], "relaxed_in": "r²SCAN", "starting_structure": "a calculated one from the Alexandria database"}, "values": {"filled_shells": {"Pd 4d": {"electrons_per_atom": 9.5, "centre_eV": -2.8, "lower_mark_eV": -4.4, "upper_mark_eV": -1.4}, "Sb 5s": {"electrons_per_atom": 1.5, "centre_eV": -10.26, "lower_mark_eV": -10.8, "upper_mark_eV": -5.6}, "Sb 5p": {"electrons_per_atom": 3.7, "centre_eV": -3.48, "lower_mark_eV": -5.7, "upper_mark_eV": -0.6}}, "states_at_the_fermi_level_per_eV_per_atom": 0.37, "mean_states_per_eV_per_atom_in_ranges_from_the_fermi_level": {"−1.5 to 0 eV": 0.6, "−0.3 to 0 eV": 0.37, "0 to 0.3 eV": 0.35, "0 to 1.5 eV": 0.38}, "shares_at_the_fermi_level_percent": {"Pd 4d": 45, "Sb 5p": 27, "Sr 4d": 10, "Sb 5s": 2, "the rest": 17}, "states_at_the_fermi_level_per_eV_per_atom_of_its_element": {"Sr 4d": 0.18, "Pd 4d": 0.28, "Sb 5s": 0.028, "Sb 5p": 0.51}}, "ground_state": {"method": "r²SCAN", "program": "our DFT code", "energy_above_hull_meV_per_atom": 54, "magnetic_order": "none"}, "notes_on_the_results": {"notes": ["Within 1.5 eV of the Fermi level the density of states, per eV and atom and averaged over about 0.1 eV, is highest (1.05) at the lower end of that range. Within 1.5 eV of the Fermi level it is lowest (0.27) at −0.80 eV.", "The remaining notes are on the crystal's structure and ground state.", "Another structure of this formula, one built by analogy with a form of SrPd₃P, in space group I4_1md, lies 51 meV per atom below the crystal."]}, "run_times": {"this_property": ["Our DFT code, r²SCAN single point with density of states, 2 runs (10 atoms, 8×8×8 k-mesh, 14×14×14 k-mesh for the density of states): 34 to 81 s each on 16 vCPUs.", "Of these, the runs added for the analysis of the shells (methods run: r²SCAN) used 9.1 vCPU-minutes.", "Of these, the runs added for the analysis of the Fermi level (methods run: r²SCAN) used 22 vCPU-minutes.", "A calculation may also rest on runs that weren't added for it."]}}